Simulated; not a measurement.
{"formula": "Ac5Np2O12", "space_group": "P1", "property": "relaxed structure and formation energy", "method": {"name": "r²SCAN+U (U = 1 eV on Np)", "program": "dft", "known_error": "On 18 oxides and halides of Np and Pu in our tests, each left out of the fit of its elements' energies, it missed measured formation enthalpies by 0.04 eV per atom on average, but, partly against estimated enthalpies, it put some halides 0.05 to 0.27 too low."}, "notes": ["A learned potential took the relaxation's first steps, and DFT finished it. No distortion of lower symmetry was looked for, except any that an order of spins or orbitals brings, so the crystal may be unstable against one.", "The values with spin–orbit coupling rest on a further run, with no atom moved and the spins started along c. All the others leave it out.", "The hull is built from a list of measured and predicted phases of these elements, in the same method. Most of those were relaxed by a learned potential and then loosely by DFT, which in a few left the potential's cell as it was.", "The energies of the metals with a U, and of O₂, F₂ and Cl₂, each have a shift that is fitted to measured formation enthalpies.", "A label such as Ac1 counts that element's sites, in the structure's order.", "The formation energy is relative to fcc Ac, Np's fitted energy and O₂'s fitted energy.", "Our list of phases has no other structure of this formula, so none was compared.", "The moments on neptunium are the spins alone, without the orbital moment, which opposes the spin and is usually as large or larger. The real moments on neptunium, and their order, may be quite different, or they may vanish.", "Actinium and neptunium have no stable isotopes, so this crystal is radioactive.", "The formation energy isn't corrected for spin–orbit coupling.", "In our tests on NpO₂ and PuO₂, the gap in r²SCAN+U was 0.9 to 1.4 eV too narrow (against the measured gaps in McCleskey et al., J. Appl. Phys. 113, 013515, 2013).", "With spin–orbit coupling a gap in r²SCAN+U is usually too narrow, so it needn't be nearer the real one than the gap without.", "r²SCAN+U can choose the wrong magnetic order, or give one to a crystal that really has none.", "With a U, an order of the f orbitals can distort a crystal far more than it really does."], "caution": "Some of these results are doubtful; see the notes after them.", "values": {"formation_energy_eV_per_atom": -3.624, "energy_above_hull_meV_per_atom": 72, "band_gap_eV": 1.48, "gap_is_direct": false, "least_direct_gap_eV": 1.53, "density_g_per_cm3": 8.57, "volume_Å3_per_atom": 18.38, "magnetic_order": "ferromagnetic", "kind_of_order_is_decided_in_this_method": false, "net_moment_μB_per_formula_unit": 5.0, "band_gap_with_spin_orbit_eV": 1.32, "dimensions_of_bonding": 3, "is_polar": true, "nearest_neighbours_Å": {"Np–O": 2.05, "Ac–O": 2.52}, "neighbours": {"Ac1, Ac2, Ac3 and Ac4": "7 O at 2.52 to 2.73 Å", "Ac5": "6 O at 2.55 to 2.65 Å [AcO₆ octahedron, angles 79 to 102°]", "Np1": "6 O at 2.05 to 2.21 Å [NpO₆ octahedron, angles 83 to 96°]", "Np2": "6 O at 2.18 to 2.29 Å [NpO₆ octahedron, angles 79 to 99°]", "O1, O6, O8 and O11": "4 Ac at 2.52 to 2.65 Å", "O2, O5, O7 and O12": "1 Np at 2.05 to 2.18 Å and 3 Ac at 2.53 to 2.73 Å", "O3 and O4": "2 Np at 2.20 to 2.29 Å (99° apart) and 2 Ac at 2.61 to 2.68 Å", "O9 and O10": "2 Np at 2.18 to 2.25 Å (95° apart) and 1 Ac at 2.55 Å"}, "shortest_distances_of_other_pairs_Å": {"Np–Np": 3.28, "Ac–Np": 3.73, "Ac–Ac": 3.76}, "lowest_mixture_of_other_formulas": [{"formula": "Ac3NpO7", "space_group": "Cmcm", "share_of_atoms": 0.579, "formation_energy_eV_per_atom": -3.685, "structure_is_from": "Alexandria"}, {"formula": "Ac2Np2O7", "space_group": "Fd-3m", "share_of_atoms": 0.289, "formation_energy_eV_per_atom": -3.719, "structure_is_from": "Alexandria"}, {"formula": "Ac2O3", "space_group": "P-3m1", "share_of_atoms": 0.132, "formation_energy_eV_per_atom": -3.688, "structure_is_from": "the Materials Project"}], "energy_above_that_mixture_meV_per_atom": 72}, "structure": {"cell": {"a": 6.692, "b": 7.539, "c": 8.076, "alpha": 74.62, "beta": 89.98, "gamma": 63.76}, "sites": [["Ac", "1a", 0, 0, 0], ["Ac", "1a", 0.0054, 0, 0.5345], ["Ac", "1a", 0.3951, 0.2105, 0.7294], ["Ac", "1a", 0.3998, 0.2122, 0.1946], ["Ac", "1a", 0.6947, 0.6049, 0.8649], ["Np", "1a", 0.4546, 0.6056, 0.3649], ["Np", "1a", 0.9445, 0.6047, 0.3653], ["O", "1a", 0.1064, 0.2901, 0.9449], ["O", "1a", 0.1451, 0.2695, 0.4467], ["O", "1a", 0.2042, 0.6117, 0.5437], ["O", "1a", 0.208, 0.6026, 0.1851], ["O", "1a", 0.2761, 0.922, 0.2852], ["O", "1a", 0.2945, 0.9164, 0.7888], ["O", "1a", 0.5956, 0.2878, 0.444], ["O", "1a", 0.6054, 0.2944, 0.9409], ["O", "1a", 0.6925, 0.6062, 0.1806], ["O", "1a", 0.6989, 0.5952, 0.5521], ["O", "1a", 0.7901, 0.9206, 0.7849], ["O", "1a", 0.8066, 0.9401, 0.2829]], "relaxed_in": "r²SCAN+U (U = 1 eV on Np)", "before_relaxation": {"source": "a calculated one from the Alexandria database", "space_group": "C2/m", "cell": {"a": 13.563, "b": 6.643, "c": 8.136, "beta": 107.3}, "sites": [["Ac", "2a", 0, 0, 0], ["Ac", "4i", 0.3036, 0, 0.1358], ["Ac", "4i", 0.3043, 0, 0.6707], ["Np", "4h", 0, 0.243, 0.5], ["O", "4i", 0.002, 0, 0.6872], ["O", "4i", 0.4981, 0, 0.6777], ["O", "8j", 0.1568, 0.2498, 0.0784], ["O", "8j", 0.1624, 0.267, 0.5806]]}}, "notes_on_the_results": {"notes": ["The crystal's structure is within 0.1 Å of space group C2.", "The crystal's relaxation began in space group C2/m with 19 atoms in the primitive cell, and didn't keep that symmetry.", "Through their 7 O, Ac1 and Ac3 each share edges with 7 Ac and 2 Np, and corners with 3 Ac. Through their 7 O, Ac2 and Ac4 each share edges with 6 Ac and 2 Np, and corners with 3 Ac and 2 Np. Through its 6 O, Ac5 shares edges with 2 Ac, and corners with 8 Ac (Ac–O–Ac 124 to 125°) and 4 Np. Through its 6 O, each Np shares edges with 4 Ac and 2 Np, and corners with 4 Ac.", "The magnetic order is undecided, since an order that lay near or below parallel spins in rougher runs has no final run on this structure.", "Occupations of the f shells' natural orbitals, out of 1 for each spin, with U = 1 eV on Np: Np2, majority 0.99 × 2, 0.97, 0.18, 0.14, 0.11, 0.01 and minority 0.13, 0.11, 0.09, 0.04, 0.03 × 2, 0.00; Np1, majority 0.99 × 2, 0.36, 0.25, 0.17, 0.10, 0.09 and minority 0.22, 0.16, 0.14, 0.08, 0.07, 0.05, 0.00. These 5f orbitals are found without spin–orbit coupling, which would mix them, so the real states are combinations of them.", "The electrons with a U may settle in several states, and this is the lowest that a search found in this cell. The orbitals with a U have less symmetry than the starting structure, and the atoms were free to follow.", "The band gap is indirect, from Γ to the zone-boundary point k = (0.5, 0, 0). Both edges of the gap belong to the majority spin. The least direct gap within one spin lies at Γ. Here k is in the reciprocal axes of the conventional cell."]}, "run_times": {"relaxation_and_ground_state": ["The learned potential PET-OMat, first guess at the structure, which DFT may not use (19 atoms): 14 s on 4 vCPUs (AMD EPYC).", "r²SCAN+U single point, 7 runs (19 atoms): from 70 s (72 k-points, light settings) to 13 min (18 k-points, spin-polarised, light settings) on 4 vCPUs (Intel Xeon), summing to 32 min.", "r²SCAN+U single point, 43 runs (spin-polarised): from 23 s (38 atoms, 12 k-points, light settings) to 10 min (19 atoms, 36 k-points) on 16 vCPUs, summing to 1.9 h.", "r²SCAN+U search for the lowest filling of the orbitals, 4 runs (19 atoms, spin-polarised, light settings): from 6.7 min (8 k-points) to 10 min (15 k-points) on 4 vCPUs (Intel Xeon), summing to 31 min.", "r²SCAN+U relaxation, 11 runs (spin-polarised): from 1.9 min (19 atoms, 36 k-points, 2 steps) to 46 min (19 atoms, 36 k-points, 21 steps) on 16 vCPUs, summing to 3.1 h.", "r²SCAN+U relaxation (19 atoms, 72 k-points, spin-polarised, 23 steps): 93 min on 32 vCPUs (Intel Xeon).", "r²SCAN+U relaxation, with its SCF unconverged (19 atoms, 72 k-points, spin-polarised): 11 min on 16 vCPUs (Intel Xeon).", "r²SCAN+U single point with band energies, 3 runs (19 atoms, spin-polarised): from 94 s (3×3×3 k-mesh, bands at 19 k-points) to 4.9 min (120 k-points, bands at 126 k-points) on 16 vCPUs (Intel Xeon), summing to 10 min.", "r²SCAN+U+SOC single point with band energies, 2 runs (19 atoms, 3×3×3 k-mesh): 15 min (bands at 19 k-points) and 93 min (with a search for the band edges over many further k-points) on 16 vCPUs (Intel Xeon).", "Together these used 168 vCPU-hours."]}}